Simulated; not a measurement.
{"capacitor": "A film of wurtzite Zn₀.₆₇Mg₀.₃₃O (0001), 8 cation planes thick, at the polar bulk's lattice, between W-ended WN(0001) electrodes", "model": "It's a periodic stack at 0 K, which starts as one domain with abrupt, coherent interfaces, though the search may move their outermost anions. One slab of the electrode joins the film's top to the next image's bottom, which shorts the capacitor. The cell's area is 27.2 Å², each plane has 3 of the film's cations, and the electrodes are strained onto it. The alloy is one ordered arrangement, with the same composition in every layer, and its rarer cations in zigzag chains of neighbours across the film, so its gap can differ from a random alloy's. Unless a change is named, the film starts stoichiometric, in whole bilayers. Polarisation is counted from the flat, layered form's, so it points to the metal-polar face.", "method": "Plane-wave PAW DFT in VASP 6.6.1 at 520 eV, with 6 irreducible k-points, Gaussian smearing of 0.15 eV and no spin. For each face the learned potential PET-MAD proposed structures, from a basin-hopping search of the registry and the outermost atoms' places, at one orientation of the electrode. Where it found several low ones, they were ranked by three DFT steps each, in a film of 6 cation planes whose middle was held as in the bulk. The whole stack's atoms and its third cell vector were then relaxed in r²SCAN+rVV10, with PET-MAD proposing the steps. Every other method is a single point on that structure. A barrier is the distance from the Fermi level to the film's band edge, extrapolated to its outermost cations along the straight line of the electrostatic potential at its middle's atoms, whose slope is the field. In a polar (001) fluorite that line is fitted with a tail from each face, which falls to 31% a plane, so its field is the one that the middle would have without the faces' distortions. r²SCAN+rVV10's edges are those of a crystal that repeats the film's middle, on a Γ-centred mesh and without spin–orbit coupling. Each other method's edges are those, moved by its difference from r²SCAN+rVV10 in the bulk. r²SCAN+rVV10, PBEsol, LDA and RPBE, whose gaps are too small, are each self-consistent in the whole stack. The values with HSE06's edges keep r²SCAN+rVV10's potential and Fermi level in the stack. The polarisation is the Berry phase of the crystal that repeats the middle, and the displacement field adds the electrons' response to the film's field, by PBEsol's optical permittivity. A layer's offset is null where it lacks a fifth or more of the bulk's anions. A contact is a pair within 1.2 times the sum of its covalent radii, and isn't a bond where anions lie between two metals.", "known_errors": "These ideal interfaces miss our marks against measured ones, which are rough, oxidised and full of defects. Our 52 barriers with HSE06's edges are a mean of 0.6 eV (28%) off, counting three that we couldn't calculate as wholly wrong, and their changes between electrodes 0.47 eV (94%), with 71% of signs right. In GaN the Fermi level always came out too near the valence band, by up to 1.2 eV. In our own tests, HSE06 in the whole stack differed from its edges alone by a mean of 0.15 eV, and by up to 0.7 (25%). An electrode twice as thick moved two stacks' barriers by up to 0.07 eV (3%), and Quantum ESPRESSO matched VASP's PBEsol barriers to a mean of 0.01 eV (under 1%). The barriers' changes on switching also miss our mark. Eight are a mean of 0.7 eV (130%) from measured ones, which is worse than guessing no change. SrRuO₃'s screening length on BaTiO₃ is 2.1 and 3.4 times two measured ones. An electrode twice as thick moved two stacks' changes by 0.05 eV (14 and 10%). Faces of nearly the same energy can have very different barriers, and the search can miss a lower one. Between HfO₂, Hf₀.₅Zr₀.₅O₂ and ZrO₂ on one electrode, beyond the usual shift between those films, 30% of the barriers differed by over 0.25 eV (14% of their mean), and the worst by 2.5 eV, which can reverse the change on switching. So such a difference may come from the face that was found, and not from the film or electrode.", "numerical_checks": "The relaxation took 12 DFT points, and left a largest force of 0.034 eV/Å. A single point with spin ended with no moment over 0.05 µB. A finer k-mesh moves PBEsol's barriers by up to 0.020 eV (1.3% of its gap), and the voltage across the film from -0.159 to -0.196 V (by 23%).", "doubts": ["Some of these results are doubtful; see the notes after them."], "the_film's_bulk": {"lattice": "stress-free", "atoms_in_its_cell": 12, "that_cell's_r²SCAN+rVV10_edges_A": [5.607, 5.609, 5.167], "angles_deg": [90.0, 90.0, 120.0], "gaps_eV": {"r²SCAN+rVV10": 2.15, "PBEsol": 1.62, "LDA": 1.66, "RPBE": 1.83, "HSE06": 3.45}, "the_polar_phase's_r²SCAN+rVV10_polarisation_across_the_film_uC_per_cm2": 82.8, "its_PBEsol_optical_permittivity": 4.1}, "the_electrodes": {"crystal": "NiAs-type WN", "face": "W-ended WN(0001)", "r²SCAN+rVV10_bulk_a_b_c_A": [2.826, 2.826, 5.783], "principal_strains_to_fit_the_film_percent": [-0.8, -0.8], "atomic_planes": 9, "atoms_in_its_first_plane": {"W": 4}}, "on_switching": {"about": "The downward state is the upward one inverted. Each polarity has its own lowest interfaces, so these include any change in their bonding or registry, which a real electrode may not follow. The effective screening length is ε₀ times the barrier's change over the displacement field's, and is negative where that bonding outweighs the imperfect screening.", "either_electrode": {"electron_barrier_with_the_polarisation_pointing_away_less_towards_it_eV": {"r²SCAN+rVV10": 0.12, "PBEsol": 0.16, "LDA": 0.15, "RPBE": 0.17, "the_methods_agree_in_sign": "yes", "PBEsol_on_a_finer_k-mesh": 0.2}, "r²SCAN+rVV10_effective_screening_length_A": 0.006}}, "polarised_upwards": {"outcome": "It stays polar, with 100% of the bulk's polarisation across its middle.", "between_the_outermost_cation_planes_A": 18.62, "barriers_at_the_bottom_and_top_eV": {"HSE06's edges on r²SCAN+rVV10's line-up": {"for_electrons": [-0.24, -0.36], "for_holes": [3.69, 3.81]}, "r²SCAN+rVV10": {"for_electrons": [-0.63, -0.75], "for_holes": [2.77, 2.89]}, "PBEsol": {"for_electrons": [-0.69, -0.85], "for_holes": [2.31, 2.47]}, "LDA": {"for_electrons": [-0.68, -0.84], "for_holes": [2.34, 2.5]}, "RPBE": {"for_electrons": [-0.63, -0.8], "for_holes": [2.46, 2.63]}, "PBEsol_on_a_finer_k-mesh": {"for_electrons": [-0.68, -0.87], "for_holes": [2.29, 2.49]}}, "upward_field_in_the_film_MV_per_cm": {"r²SCAN+rVV10": -0.6, "PBEsol": -0.9, "LDA": -0.8, "RPBE": -0.9}, "r²SCAN+rVV10_in_the_middle": {"upward_polarisation_of_its_structure_at_no_field_uC_per_cm2": 82.6, "upward_displacement_field_uC_per_cm2": 82.4, "strain_across_the_film_percent": 0.2}, "r²SCAN+rVV10_cation_planes_from_the_bottom": {"height_A": [0.0, 2.57, 5.16, 7.75, 10.33, 12.91, 15.46, 18.62], "cations'_offset_above_their_layer's_anions_A": [0.99, 0.64, 0.63, 0.61, 0.6, 0.59, 0.55, 0.36], "that_offset_in_the_bulk_A": [0.61, 0.61, 0.61, 0.61, 0.61, 0.61, 0.61, 0.61], "states_at_the_Fermi_level_per_eV_and_cation": [0.032, 0.011, 0.0079, 0.005, 0.005, 0.0084, 0.018, 0.058], "cations'_mean_Bader_charge_e": [1.02, 1.4, 1.4, 1.4, 1.4, 1.4, 1.38, 0.87]}, "r²SCAN+rVV10_interfaces": {"bottom": {"outermost_cations_to_the_electrode's_first_plane_A": 2.59, "that_plane's_buckling_A": 0.2, "outermost_non-metals'_heights_beyond_those_cations_A": {"O": [0.37, 1.27, 1.32]}, "contacts_from_the_film_to_the_electrode": [{"pair": "O–W", "per_nm2": 25.7, "shortest_and_mean_A": [2.06, 2.12]}, {"pair": "Zn–W", "per_nm2": 22.0, "shortest_and_mean_A": [2.79, 3.06]}, {"pair": "Mg–W", "per_nm2": 11.0, "shortest_and_mean_A": [3.02, 3.09]}], "this_face_has_reacted": "The electrode took 2 of the film's O in each cell, against 3 of its cations in a plane.", "Bader_charge_of_the_electrode's_nearer_half_e_per_nm2": 6.72, "outermost_non-metals'_mean_Bader_charges_e": {"O": -1.27}, "search": "PET-MAD relaxed 192 structures, and DFT tried 4. In J/m² over the chosen one they had 0.00, 0.19, 0.15, 0.13 in r²SCAN+rVV10, roughly, and 0.00, 0.02, 0.10, 0.11 on PET-MAD."}, "top": {"outermost_cations_to_the_electrode's_first_plane_A": 2.43, "that_plane's_buckling_A": 0.05, "outermost_non-metals'_heights_beyond_those_cations_A": {"O": [-1.1, -1.1, 1.12]}, "contacts_from_the_film_to_the_electrode": [{"pair": "O–W", "per_nm2": 11.0, "shortest_and_mean_A": [2.09, 2.12]}, {"pair": "Zn–W", "per_nm2": 22.0, "shortest_and_mean_A": [2.62, 2.87]}, {"pair": "Mg–W", "per_nm2": 11.0, "shortest_and_mean_A": [3.01, 3.07]}], "the_film_is_reconstructed_here": "Its last bilayer has flipped over, with O outside its cations, and its outermost cations lie up to 1.6 Å from the bulk's sites.", "this_face_has_reacted": "The electrode took 1 of the film's O in each cell, against 3 of its cations in a plane.", "Bader_charge_of_the_electrode's_nearer_half_e_per_nm2": 2.29, "outermost_non-metals'_mean_Bader_charges_e": {"O": -1.37}, "search": "PET-MAD relaxed 192 structures, and DFT tried 4. In J/m² over the chosen one they had 0.00, 0.11, 0.09, 0.19 in r²SCAN+rVV10, roughly, and 0.00, 0.15, 0.26, 0.30 on PET-MAD."}}, "r²SCAN+rVV10_structure": {"formula": "O24Mg8Zn16W20N16", "cell_A": [[5.607, 0.0, 0.0], [-2.804, 4.858, 0.0], [-0.024, 1.005, 35.227]], "atoms_x_y_z_A": "N 2.75 0.45 -7.02; N 1.36 2.88 -6.95; N -1.45 2.88 -6.94; N -0.06 0.45 -6.87; W 2.76 3.66 -5.52; W -0.03 3.75 -5.50; W 4.09 1.25 -5.49; W 1.37 1.23 -5.49; N 1.36 4.53 -3.99; N -1.45 4.52 -3.99; N -0.06 2.07 -3.97; N 2.77 2.04 -3.92; W 2.75 3.67 -2.69; W -0.06 3.68 -2.67; W 1.37 1.31 -2.51; W 4.17 1.31 -2.49; O 1.34 4.34 -1.32; O -1.49 4.39 -1.27; O 4.36 1.69 -0.37; Zn 0.33 2.76 -0.05; Zn 2.51 1.73 0.01; Mg 5.48 0.12 0.04; O 0.01 3.26 1.85; O -2.79 4.83 1.94; O 2.77 1.59 2.00; Zn 4.66 1.64 2.53; Mg -0.93 4.82 2.58; Zn 1.85 3.22 2.61; O -0.93 1.61 4.51; O -0.95 4.84 4.54; O 1.87 3.24 4.56; Zn 2.81 1.60 5.14; Mg 5.60 0.00 5.17; Zn -0.01 3.22 5.18; O 2.82 1.61 7.13; O 0.03 0.00 7.14; O 0.01 3.24 7.14; Zn 1.89 3.24 7.74; Zn -0.92 1.62 7.76; Mg -0.91 4.85 7.76; O 1.87 3.26 9.72; O 1.87 0.01 9.73; O -0.92 1.64 9.74; Zn 2.81 1.64 10.31; Mg 0.01 0.01 10.33; Zn 0.02 3.25 10.36; O 0.02 0.02 12.29; O 2.81 1.64 12.30; O 0.02 3.27 12.37; Zn 4.67 1.61 12.89; Mg 1.87 0.04 12.91; Zn 1.92 3.26 12.93; O 1.84 0.00 14.89; O 4.67 1.60 14.90; O 1.90 3.24 14.95; Zn 0.01 3.24 15.18; Zn 2.82 1.58 15.59; Mg 0.00 0.02 15.60; O 2.82 1.49 17.51; O 5.55 0.03 17.52; Mg 2.80 3.19 18.46; Zn 1.06 1.22 18.64; Zn 4.05 0.60 18.76; O -1.43 3.85 19.73; W 1.33 2.27 21.03; W 2.68 4.72 21.04; W -0.05 4.70 21.04; W 4.16 2.25 21.07; N 2.73 1.47 22.39; N -1.46 3.89 22.45; N 1.33 3.90 22.45; N -0.06 1.45 22.49; W 2.73 4.65 23.92; W 4.08 2.25 23.94; W -0.08 4.76 23.94; W 1.40 2.28 23.94; N -0.08 3.07 25.28; N 1.34 0.65 25.37; N 4.13 0.64 25.38; N 2.73 3.06 25.46; W 2.74 4.76 26.81; W 4.22 2.27 26.83; W -0.07 4.61 26.83; W 1.24 2.27 26.83"}}, "notes_on_the_results": {"doubts": ["In this stack, the bottom face reacted in the search and isn't abrupt, as the electrode took 2 of the film's O in each cell, against 3 of its cations in a plane.", "In this stack, the top face reacted in the search and isn't abrupt, as the electrode took 1 of the film's O in each cell, against 3 of its cations in a plane.", "In this stack, in r²SCAN+rVV10 a band edge at a face is past the Fermi level, so carriers have spilled into the film. "]}, "run_times": ["r²SCAN+rVV10 relaxation of the film's bulk crystal in VASP (12 atoms): 1,563 s on 32 vCPUs (AMD EPYC).", "r²SCAN+rVV10, PBEsol, LDA, RPBE, TASK band edges of the film's bulk crystal in VASP (12 atoms): 233 s on 32 vCPUs (AMD EPYC).", "HSE06 band edges of the film's bulk crystal in VASP (12 atoms): 1,247 s on 32 vCPUs (AMD EPYC).", "r²SCAN+rVV10 Berry phases and PBEsol optical permittivity of the film's bulk crystal in VASP (12 atoms): 594 s on 32 vCPUs (AMD EPYC).", "r²SCAN+rVV10 relaxation of an electrode's bulk crystal in VASP (4 atoms): 289 s on 16 vCPUs (Intel Xeon).", "search for an interface's structure with the learned potential PET-MAD, 2 runs (60 atoms): 216 to 274 s each on 32 vCPUs (Intel Xeon).", "first relaxation of a capacitor with the learned potential PET-MAD, 8 runs (72 to 84 atoms): 13 to 22 s each on 8 vCPUs (AMD EPYC).", "r²SCAN+rVV10 relaxation of a capacitor in VASP, with steps from PET-MAD, 9 runs (72 to 84 atoms): 1,186 to 3,288 s each on 32 vCPUs (AMD EPYC, Intel Xeon).", "r²SCAN+rVV10 single point of a capacitor in VASP, with Bader charges by critic2 (84 atoms): 655 s on 32 vCPUs (AMD EPYC).", "PBEsol, LDA, RPBE single points of a capacitor in VASP (84 atoms): 616 s on 32 vCPUs (Intel Xeon).", "PBEsol single point of a capacitor in VASP (84 atoms): 568 s on 32 vCPUs (AMD EPYC).", "r²SCAN+rVV10 single point of a capacitor with spin in VASP (84 atoms): 1,514 s on 32 vCPUs (AMD EPYC).", "r²SCAN+rVV10 band edges and Berry phase of a crystal that repeats the film's middle in VASP (12 atoms): 110 s on 32 vCPUs (AMD EPYC)."]}